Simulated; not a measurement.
{"formula": "VO2", "space_group": "Pnma", "property": "infrared spectrum", "method": {"name": "r²SCAN+U (U = 1 eV on V), from the harmonic vibrations at Γ and the Born charges, with those charges from Berry phases, and with the electronic permittivity in HSE06", "program": "dft", "known_error": "In our tests of r²SCAN on 200 measured infrared and Raman lines of 41 crystals, half of the frequencies were within 1.6% and nine in ten within 7%, soft ones worst, but no intensity was compared with a measurement; none of those tests was on a magnet."}, "notes": ["In our tests HSE06's electronic permittivity was 5% below the measured one in MnO, and 7 to 25% below PBEsol+U's in four oxides.", "By symmetry, the optical modes are 6Ag + 3B1g + 6B2g + 3B3g, seen in Raman spectra alone; 5B1u + 2B2u + 5B3u, seen in infrared spectra alone; and 3Au, seen in neither.", "Only a few kinds of bond are examined in naming a mode's motion, so it may also stretch others.", "The lines are at their harmonic, transverse frequencies. Stability away from Γ wasn't calculated. Intensities are areas, averaged over directions and for a mole of the formula as it's written. A relative one has the largest as 100, and is null where symmetry forbids the line. Brackets give the direction of the field that is absorbed. Only the main shares of the kinetic energy are given.", "The remaining notes are on the crystal's structure and ground state.", "A crystal with this formula and space group has been made, but this one began from another, predicted structure, and needn't have the same arrangement of atoms.", "r²SCAN+U can choose the wrong magnetic order, or give one to a crystal that really has none.", "A U can give moments to a compound with one d electron that really has none, as it does the metal SrVO₃, and VO₂, whose ions really pair."], "caution": "The crystal's structure or ground state is in some doubt; see the notes after the results.", "structure": {"cell": {"a": 5.634, "b": 3.65, "c": 8.867}, "sites": [["V", "4c", -0.0284, 0.25, 0.1321], ["O", "4c", 0.203, 0.25, 0.2884], ["O", "4c", 0.4481, 0.25, 0.5818]], "relaxed_in": "r²SCAN+U (U = 1 eV on V)", "starting_structure": "a calculated one from the Alexandria database"}, "values": {"infrared_active_lines": 12, "strongest_line_cm-1": 541, "its_intensity_km_per_mol": 1053, "total_intensity_km_per_mol": 3117, "highest_polar_longitudinal_frequency_cm-1": 966, "lines": [{"frequency_cm-1": 76, "symmetry": "Ag", "relative_intensity": null, "raman_active": true, "kinetic_energy": "V 52%, O 48%"}, {"frequency_cm-1": 131, "symmetry": "Au", "relative_intensity": null, "raman_active": false, "kinetic_energy": "V 75%, O 25%"}, {"frequency_cm-1": 133, "symmetry": "B3u (∥ a)", "relative_intensity": 0, "raman_active": false, "kinetic_energy": "O 85%, V 15%"}, {"frequency_cm-1": 196, "symmetry": "B1g", "relative_intensity": null, "raman_active": true, "kinetic_energy": "O 57%, V 43%"}, {"frequency_cm-1": 199, "symmetry": "B2g", "relative_intensity": null, "raman_active": true, "kinetic_energy": "O 79%, V 21%"}, {"frequency_cm-1": 224, "symmetry": "B1u (∥ c)", "relative_intensity": 0, "raman_active": false, "kinetic_energy": "O 69%, V 31%"}, {"frequency_cm-1": 228, "symmetry": "Au", "relative_intensity": null, "raman_active": false, "kinetic_energy": "O 100%"}, {"frequency_cm-1": 228, "symmetry": "B3g", "relative_intensity": null, "raman_active": true, "kinetic_energy": "O 92%"}, {"frequency_cm-1": 240, "symmetry": "Ag", "relative_intensity": null, "raman_active": true, "kinetic_energy": "O 94%"}, {"frequency_cm-1": 277, "symmetry": "B3u (∥ a)", "relative_intensity": 2, "raman_active": false, "kinetic_energy": "V 54%, O 46%"}, {"frequency_cm-1": 278, "symmetry": "B2g", "relative_intensity": null, "raman_active": true, "kinetic_energy": "O 79%, V 21%"}, {"frequency_cm-1": 287, "symmetry": "Ag", "relative_intensity": null, "raman_active": true, "kinetic_energy": "O 69%, V 31%"}, {"frequency_cm-1": 288, "symmetry": "B3g", "relative_intensity": null, "raman_active": true, "kinetic_energy": "V 87%"}, {"frequency_cm-1": 296, "symmetry": "B2u (∥ b)", "relative_intensity": 3, "raman_active": false, "kinetic_energy": "O 86%"}, {"frequency_cm-1": 321, "symmetry": "B1u (∥ c)", "relative_intensity": 1, "raman_active": false, "kinetic_energy": "O 95%"}, {"frequency_cm-1": 329, "symmetry": "B1g", "relative_intensity": null, "raman_active": true, "kinetic_energy": "V 53%, O 47%"}, {"frequency_cm-1": 382, "symmetry": "B2g", "relative_intensity": null, "raman_active": true, "kinetic_energy": "V 66%, O 34%"}, {"frequency_cm-1": 407, "symmetry": "B3u (∥ a)", "relative_intensity": 0, "raman_active": false, "kinetic_energy": "O 83%, V 17%"}, {"frequency_cm-1": 425, "symmetry": "Ag", "relative_intensity": null, "raman_active": true, "kinetic_energy": "V 76%, O 24%"}, {"frequency_cm-1": 468, "symmetry": "B2g", "relative_intensity": null, "raman_active": true, "kinetic_energy": "V 67%, O 33%"}, {"frequency_cm-1": 493, "symmetry": "B1u (∥ c)", "relative_intensity": 11, "raman_active": false, "kinetic_energy": "V 59%, O 41%"}, {"frequency_cm-1": 541, "symmetry": "B2u (∥ b)", "relative_intensity": 100, "raman_active": false, "kinetic_energy": "O 76%, V 24%", "motion": "stretches V–O"}, {"frequency_cm-1": 550, "symmetry": "Au", "relative_intensity": null, "raman_active": false, "kinetic_energy": "O 75%, V 25%", "motion": "stretches V–O"}, {"frequency_cm-1": 584, "symmetry": "B2g", "relative_intensity": null, "raman_active": true, "kinetic_energy": "O 95%", "motion": "stretches V–O"}, {"frequency_cm-1": 585, "symmetry": "B1u (∥ c)", "relative_intensity": 51, "raman_active": false, "kinetic_energy": "O 74%, V 26%", "motion": "stretches V–O"}, {"frequency_cm-1": 587, "symmetry": "Ag", "relative_intensity": null, "raman_active": true, "kinetic_energy": "O 90%", "motion": "stretches V–O"}, {"frequency_cm-1": 637, "symmetry": "B3u (∥ a)", "relative_intensity": 16, "raman_active": false, "kinetic_energy": "O 76%, V 24%", "motion": "stretches V–O"}, {"frequency_cm-1": 663, "symmetry": "B3g", "relative_intensity": null, "raman_active": true, "kinetic_energy": "O 95%", "motion": "stretches V–O"}, {"frequency_cm-1": 665, "symmetry": "B1g", "relative_intensity": null, "raman_active": true, "kinetic_energy": "O 95%", "motion": "stretches V–O"}, {"frequency_cm-1": 824, "symmetry": "Ag", "relative_intensity": null, "raman_active": true, "kinetic_energy": "O 75%, V 25%", "motion": "stretches V–O"}, {"frequency_cm-1": 834, "symmetry": "B3u (∥ a)", "relative_intensity": 74, "raman_active": false, "kinetic_energy": "O 72%, V 28%", "motion": "stretches V–O"}, {"frequency_cm-1": 883, "symmetry": "B1u (∥ c)", "relative_intensity": 37, "raman_active": false, "kinetic_energy": "O 82%, V 18%", "motion": "stretches V–O"}, {"frequency_cm-1": 928, "symmetry": "B2g", "relative_intensity": null, "raman_active": true, "kinetic_energy": "O 80%, V 20%", "motion": "stretches V–O"}]}, "ground_state": {"method": "r²SCAN+U", "program": "dft", "energy_above_hull_meV_per_atom": 29, "magnetic_order": "ferromagnetic"}, "notes_on_the_results": {"notes": ["The Born charges, as means over directions and each element's atoms, are 3.89 for V and −1.94 for O. A line's dipole needn't follow from the mean Born charges, since their principal values run from −4.35 to −0.44 for O.", "The remaining notes are on the crystal's structure and ground state.", "The crystal's relaxation moved far from the starting structure.", "The crystal lies 29 meV per atom above another structure of this formula, one from our own calculations in space group P2_1/c.", "Another structure of this formula, a measured one (COD 3000344) in space group P2_1/c, lies 20 meV per atom below the crystal.", "The gap depends on the magnetic order: on the k-points of the final runs in r²SCAN+U, an order with opposed spins at +13.6 meV per V has a gap about 0.5 eV wider than the given order's."]}, "run_times": {"this_property": ["r²SCAN+U finite-difference Γ-point phonons with their ground state (12 atoms, 126 k-points, spin-polarised): 3.9 min on 16 vCPUs (AMD EPYC).", "r²SCAN+U single point with Berry-phase polarisation, 13 runs (12 atoms, 350 k-points, spin-polarised): 26 s to 1.9 min each on 16 vCPUs (AMD EPYC), summing to 18 min.", "HSE06 single point (12 atoms, 40 k-points, spin-polarised): 78 s on 16 vCPUs (AMD EPYC).", "HSE06 DFPT permittivity and Born charges with their ground state (12 atoms, 40 k-points, 160-point k-mesh for the field's response in a reduced basis, 384-point k-mesh for the sum of the electric susceptibility, 24-point k-mesh for the exact exchange in that response, spin-polarised): 60 min on 32 vCPUs (AMD EPYC).", "Together these used 38 vCPU-hours."]}}